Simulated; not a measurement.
{"formula": "Co", "space_group": "P6_3/mmc", "property": "the elastic constants, and the bulk, shear and Young's moduli", "method": {"name": "small strains, starting from the crystal as relaxed in BEEF-vdW", "program": "VASP 6.6.1", "run_in": "BEEF-vdW", "as_run": ["VASP strained the relaxed crystal, in BEEF-vdW."], "in_general": "The cell is strained slightly along each independent direction, its atoms are relaxed, and the elastic constants are read from the stresses, in the ground state's own method and magnetic order. The moduli are Hill's means for a dense polycrystal at 0 K. They say how a perfect crystal gives at first, and nothing of when it yields or breaks. Our DFT code, VASP or ABINIT gives the forces and stresses, and our own scripts fit the constants to them. Outside our DFT code they also relax the atoms, and they correct VASP's stress for its cutoff."}, "notes": ["VASP strained the relaxed crystal, in BEEF-vdW."], "structure": {"cell": {"a": 2.511, "c": 4.058}, "sites": [["Co", "2c", "1/3", "2/3", 0.25]], "relaxed_in": "BEEF-vdW", "starting_structure": "a measured one from the Crystallography Open Database"}, "values": {"bulk_modulus_in_GPa": 198, "shear_modulus_in_GPa": 97, "Young's_modulus_in_GPa": 251}, "notes_on_the_results": {"notes": ["Elastic constants in GPa (atoms relaxed under strains of about 2%, x along a and y in the plane of a and b): C₁₁ = 334, C₁₂ = 160, C₁₃ = 104, C₃₃ = 383, C₄₄ = 89.7.", "A polycrystal, by Hill's mean: bulk modulus 198 GPa, shear modulus 97.2 GPa, Young's modulus 251 GPa, Poisson's ratio 0.29."]}, "run_times": {"this_calculation": ["The learned potential PET-OMat, finite-difference Hessian to precondition DFT's relaxation, 5 runs (2 atoms): 1 to 8 s each on 4 vCPUs (AMD EPYC), summing to 19 s.", "VASP, BEEF-vdW relaxation in a fixed cell for the elastic constants, 5 runs (2 atoms, 20,480 k-points, spin-polarised): from 3.4 min (1 step) to 66 min (4 steps) on 16 vCPUs (AMD EPYC), summing to 2.2 h.", "Together these used 35 vCPU-hours."]}}